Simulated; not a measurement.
{"formula": "Y3AlS6", "space_group": "Cmc2_1", "property": "relaxed structure and formation energy", "method": {"name": "r²SCAN", "program": "dft", "known_error": "On compounds other than oxides and halides in our tests, it missed measured formation enthalpies by 0.06 eV per atom and volumes by 1.6% on average. Its competing phases and elements may have used any of our builds. Put on one zero, their energies agreed within 0.13 meV per atom in nine of ten, but about one magnetic run in fifty ended in another state."}, "notes": ["A learned potential took the relaxation's first steps, and DFT finished it. No distortion of lower symmetry was looked for, except any that an order of spins or orbitals brings, so the crystal may be unstable against one.", "The hull is built from a list of measured and predicted phases of these elements, in the same method. Most of those were relaxed by a learned potential and then loosely by DFT, which in a few left the potential's cell as it was.", "In our tests the cohesive energies of 22 transition metals missed by 0.4 eV per atom on average, and a compound carries its elements' errors in proportion.", "A label such as Y1 counts that element's sites, in the structure's order.", "The formation energy is relative to hcp Y (ferromagnetic in r²SCAN, unlike the real metal; the moments lower that metal by about 40 meV per Y atom), fcc Al and orthorhombic S₈.", "Our list of phases has no other structure of this formula, so none was compared.", "The gap in r²SCAN is typically 20 to 30% too narrow, by our tests."], "structure": {"cell": {"a": 10.691, "b": 13.279, "c": 6.44}, "sites": [["Y", "4a", 0, 0.0988, 0], ["Y", "8b", 0.1846, 0.3997, 0.0864], ["Al", "4a", 0, 0.2995, 0.6271], ["S", "4a", 0, 0.2837, 0.2795], ["S", "4a", 0, 0.4575, 0.7654], ["S", "8b", 0.1627, 0.0296, 0.2924], ["S", "8b", 0.1635, 0.2333, 0.7988]], "relaxed_in": "r²SCAN", "before_relaxation": {"source": "a calculated one from the Alexandria database", "space_group": "Cmc2_1", "cell": {"a": 10.724, "b": 13.34, "c": 6.46}, "sites": [["Y", "4a", 0, 0.099, 0], ["Y", "8b", 0.1845, 0.3997, 0.0872], ["Al", "4a", 0, 0.2998, 0.6278], ["S", "4a", 0, 0.2835, 0.2793], ["S", "4a", 0, 0.4581, 0.7663], ["S", "8b", 0.1626, 0.0286, 0.293], ["S", "8b", 0.1639, 0.2337, 0.8]]}}, "values": {"formation_energy_eV_per_atom": -2.131, "energy_above_hull_meV_per_atom": 0, "cohesive_energy_eV_per_atom": 5.5, "band_gap_eV": 2.64, "gap_is_direct": true, "least_direct_gap_eV": 2.64, "density_g_per_cm3": 3.53, "volume_Å3_per_atom": 22.86, "magnetic_order": "none", "dimensions_of_bonding": 3, "is_polar": true, "nearest_neighbours_Å": {"Al–S": 2.25, "Y–S": 2.67}, "neighbours": {"Y1 and Y2": "7 S at 2.67 to 3.04 Å", "Al": "4 S (3 at 2.25 and 1 at 2.28 Å) [AlS₄ tetrahedron, angles 100 to 118°]", "S1 and S4": "1 Al at 2.25 Å and 3 Y at 2.76 to 3.04 Å", "S2": "1 Al at 2.28 Å and 4 Y (2 at 2.96 and 2 at 2.97 Å)", "S3": "4 Y (1 at 2.67, 2 at 2.72 and 1 at 2.78 Å)"}, "shortest_distances_of_other_pairs_Å": {"Y–Al": 3.59, "Y–Y": 3.95}, "lowest_mixture_of_other_formulas": [{"formula": "Y2S3", "space_group": "Ia-3", "share_of_atoms": 0.6, "formation_energy_eV_per_atom": -2.408, "structure_is_by_analogy": true}, {"formula": "Y3Al5S12", "space_group": "Ia-3d", "share_of_atoms": 0.4, "formation_energy_eV_per_atom": -1.693, "structure_is_from": "Alexandria"}], "energy_above_that_mixture_meV_per_atom": -9}, "notes_on_the_results": {"notes": ["Through its 7 S, Y1 shares edges with 8 Y and 1 Al, and corners with 2 Y and 1 Al. Through its 7 S, Y2 shares a face with 1 Y, edges with 5 Y and 1 Al, and corners with 5 Y and 3 Al. Through its 4 S, Al shares edges with 3 Y, and corners with 7 Y.", "The Y₂S₃ in the mixture lies 9 meV per atom below a measured form, which is in space group P2_1/m (COD 4030479).", "The relaxed crystal is itself among the listed phases, one built by analogy with a form of Y₃GaS₆.", "No moments survive from a start with parallel spins.", "The band gap is direct, at the zone-boundary point k = (0, 1, 0). Here k is in the reciprocal axes of the conventional cell."]}, "run_times": {"relaxation_and_ground_state": ["The learned potential PET-MAD, first guess at the structure, which DFT may not use (20 atoms): 17 s on 4 vCPUs (AMD EPYC).", "r²SCAN single point, 2 runs (20 atoms): 31 s (24 k-points, spin-polarised) and 46 s (90 k-points) on 4 vCPUs (AMD EPYC).", "r²SCAN relaxation (20 atoms, 24 k-points, 6 steps): 12 s on 16 vCPUs (AMD EPYC).", "r²SCAN single point with band energies (20 atoms, 24 k-points, bands at 49 k-points): 17 s on 16 vCPUs (AMD EPYC).", "r²SCAN single point with band energies (20 atoms, 24 k-points, bands at 8 k-points): 20 s on 4 vCPUs (AMD EPYC).", "Together these used 15 vCPU-minutes."]}}